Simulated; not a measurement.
{"material": "amorphous Sb₂₄S₇₆", "family": "chalcogenide glasses", "design": {"Ge": 0, "As": 0, "Sb": 24, "Si": 0, "Ga": 0, "chalcogens": {"S": 100}}, "nominal_atomic_percent": {"Sb": 24, "S": 76.0}, "method": "Two learned potentials were used, both NEPs fitted to r²SCAN-D3. The second is the first, fitted further with 1,739 structures of Sb with S, Se or Te. The first cooled 16 melts of about 400 atoms from 1400 K at 0.5 K/ps in LAMMPS. The second cooled 16 melts of about 400 atoms from 1400 K at 0.5 K/ps in LAMMPS. The melts were cooled under 0.1 GPa, which was then released. The density and the number density are the first potential's, at 300 K, over the 16 of its glasses that stayed amorphous. The neighbours are the second's, at 300 K, over the 16 of its own that stayed amorphous, and its density is given apart, as that hasn't been compared with measurements. The mean coordination counts an atom's neighbours, which lie within 1.18 times the sum of the covalent radii. The neighbours are counted in the same way. The rest are means over small cells of about 82 atoms, which the second potential quenched faster, at its own density. r²SCAN-D3 in the DFT code relaxed the atoms without spin, with the volume held, and HSE06 was run on the result. A gap lies between a cell's highest filled and lowest empty levels at Γ. The gap without tail states leaves about four orbitals per hundred atoms out of each band. The formation energy is from the elements' crystals, with no correction. The quench is many orders of magnitude faster than any real melt's, and the glass has no hydrogen or pores, so a deposited film may be denser or lighter. This composition may crystallise or unmix when it is really melted. The potentials' structures are approximate, which can leave the gaps a little too narrow, and the second's haven't been compared with measurements. No glass with Sb and without Ge was compared with measurements. In such selenides the first potential has given Sb four Se at 2.72 Å, where measured Ge–Ga–Sb–Se glasses have three at 2.58 Å, so its network, and with it the density, may be an artefact.", "check_against_measurements": {"summary": "This method's density was compared with 44 bulk chalcogenide glasses. It was 5% low on average and 12% low at worst, and a change between any two was off by 4.4% (root mean square). Between like glasses of one series it did no better than keeping the volume of an atom constant. The error follows the composition, for a reason that is unchecked. Ge–As–Se glasses with at most 25% Ge and at least 60% Se were 6 to 10% too light and GeS₂ 12%, while selenides with 33 to 40% Ge were within 2%, glasses with Ga within about 3%, and tellurides 0 to 5% too light. The number density is the same quantity over the known mean mass, so it has the same errors. No deposited film was compared, and nor was any gap, formation energy or coordination number.", "properties": {"density": {"bar": "met", "least_change_taken_as_resolved": "13%"}, "number density": {"bar": "met", "least_change_taken_as_resolved": "13%"}}}, "density_g_per_cm3": {"mean": 3.328, "standard_error": 0.008}, "atoms_per_nm3": {"mean": 37.401, "standard_error": 0.092}, "mean_coordination": {"mean": 2.266, "standard_error": 0.003}, "formation_energy_ev_per_atom": {"mean": -0.081, "standard_error": 0.004}, "r2scan_gap_ev": null, "r2scan_gap_without_tail_states_ev": {"mean": 1.941, "standard_error": 0.069}, "hse06_gap_ev": null, "hse06_gap_without_tail_states_ev": {"mean": 2.502, "standard_error": 0.074}, "each_glass_density_g_per_cm3": [3.341, 3.383, 3.301, 3.351, 3.311, 3.339, 3.313, 3.289, 3.4, 3.346, 3.279, 3.325, 3.316, 3.33, 3.336, 3.29], "neighbours": {"Sb": {"Sb": {"number": 0.001, "distance_angstrom": 3.265}, "S": {"number": 3.113, "distance_angstrom": 2.511}}, "S": {"Sb": {"number": 0.983, "distance_angstrom": 2.511}, "S": {"number": 1.015, "distance_angstrom": 2.056}}}, "small_cells": {"asked": 6, "relaxed": 6, "with_hse06": 6, "whose_relaxation_ended_early": 0, "with_crystalline_order": 0}, "second_potentials_density_g_per_cm3": {"mean": 3.176, "standard_error": 0.005}, "notes_on_the_results": {"why_null": "Values of r2scan_gap_ev and hse06_gap_ev that aren't known to be sound are left out."}, "run_times": ["the first learned potential's quench at 0.5 K/ps in LAMMPS, 4 melts to a run, 4 runs (400 atoms): 8,024 to 8,040 s each on 4 vCPUs (AMD EPYC).", "the second learned potential's quench at 0.5 K/ps in LAMMPS, 16 melts to a run: 7,956 s on 16 vCPUs (AMD EPYC).", "the second learned potential's quench of small cells in LAMMPS, 6 cells to a run: 121 s on 8 vCPUs (AMD EPYC).", "r²SCAN-D3 relaxation of the atoms in the DFT code, 6 cells to a run: 632 s on 16 vCPUs (Intel Xeon).", "HSE06 single point, 6 cells to a run: 184 s on 16 vCPUs (Intel Xeon).", "r²SCAN-D3 single point, 6 cells to a run: 61 s on 16 vCPUs (Intel Xeon)."]}